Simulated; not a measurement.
{"formula": "Sr2ZnSbP", "space_group": "P2_1/m", "property": "Seebeck coefficient against doping and temperature", "of": {"carriers": "electrons"}, "method": {"name": "Boltzmann equation at a constant relaxation time, on r²SCAN's bands with spin–orbit coupling and without rVV10", "program": "The DFT code and BoltzTraP2 26.3.1", "known_error": "In our tests on 18 doped crystals with gaps under 1 eV in r²SCAN, it missed 76 measured coefficients by 24 μV/K in the median, and nine in ten by under 100. Our checks add no k-points between the lines that a note describes, so a value can occasionally be off by several times what they show, above all where many bands cross near an edge, as in a supercell."}, "notes": ["Each mass is that of one parabolic band with as many electrons and the same conductivity or Seebeck coefficient. Those are of the electrons alone, and count the undoped crystal's own among them.", "The values without an axis are for grains of all orientations side by side. In so low a symmetry the axes are the conductivity's principal ones, which are found anew at each doping and temperature.", "While one sign of carrier conducts, the coefficient depends on how the relaxation time changes with energy, and not on its length. The second set of values has scattering in proportion to the density of states, which in doped crystals missed measurements by more, nearly always falling short, and sometimes had the wrong sign.", "The highest power factor is sought among the dopings of 10¹⁷ to 10²¹ per cm³ that give the coefficient the carriers' own sign, and leave the Fermi level within 0.5 eV of the gap.", "Doping only moves the Fermi level in the static crystal's bands, which is crude at 10²¹ per cm³. Phonon drag and polarons are left out, and whether the crystal can be so doped or so heated isn't calculated.", "The remaining notes are on the crystal's structure and ground state.", "Without spin–orbit coupling, a narrow gap in r²SCAN+rVV10 of a compound of Sb, Te, Hg or Tl can be too wide as well as too narrow."], "caution": "Some of these results are doubtful; see the notes after them.", "structure": {"cell": {"a": 7.528, "b": 4.423, "c": 9.309, "beta": 106.76}, "sites": [["Sr", "2e", 0.1894, 0.25, 0.3951], ["Sr", "2e", 0.2263, 0.25, 0.9698], ["Zn", "2e", 0.5143, 0.25, 0.7379], ["Sb", "2e", 0.6901, 0.25, 0.3018], ["P", "2e", 0.8259, 0.25, 0.8234]], "relaxed_in": "r²SCAN+rVV10", "starting_structure": "a calculated one from the Alexandria database"}, "values": {"net_doping_per_cm3": [1e+18, 1e+19, 1e+20, 1e+21], "seebeck_coefficient_microvolt_per_K": {"300 K": [-563, -366, -179, -48], "600 K": [-622, -455, -261, -94], "900 K": [66, -432, -309, -130]}, "seebeck_coefficient_with_scattering_by_density_of_states_microvolt_per_K": {"300 K": [-508, -311, -128, -13], "600 K": [-345, -394, -204, -55], "900 K": [380, -38, -250, -94]}, "seebeck_coefficient_by_axis_microvolt_per_K": {"best conducting": {"300 K": [-569, -372, -186, -64], "600 K": [-616, -472, -279, -117], "900 K": [182, -412, -331, -152]}, "second": {"300 K": [-560, -362, -175, -34], "600 K": [-631, -441, -246, -71], "900 K": [-264, -463, -287, -102]}, "third": {"300 K": [-556, -359, -173, -31], "600 K": [-618, -440, -245, -67], "900 K": [-53, -431, -286, -102]}}, "conductivity_over_relaxation_time_1e18_per_ohm_m_s": {"300 K": [0.042, 0.42, 4.1, 28], "600 K": [0.036, 0.35, 3.4, 25], "900 K": [0.16, 0.31, 2.8, 23]}, "conductivity_over_relaxation_time_by_axis_1e18_per_ohm_m_s": {"best conducting": {"300 K": [0.052, 0.52, 5.1, 42], "600 K": [0.049, 0.47, 4.6, 40], "900 K": [0.32, 0.48, 4.2, 39]}, "second": {"300 K": [0.05, 0.5, 4.8, 29], "600 K": [0.039, 0.39, 3.7, 24], "900 K": [0.089, 0.31, 2.8, 21]}, "third": {"300 K": [0.025, 0.25, 2.4, 14], "600 K": [0.02, 0.19, 1.8, 12], "900 K": [0.064, 0.16, 1.4, 9.9]}}, "undoped_seebeck_coefficient_microvolt_per_K": {"600 K": 281, "900 K": 198}, "undoped_seebeck_coefficient_with_scattering_by_density_of_states_microvolt_per_K": {"600 K": 564, "900 K": 381}, "undoped_seebeck_coefficient_by_axis_microvolt_per_K": {"best conducting": {"600 K": 421, "900 K": 286}, "second": {"600 K": -150, "900 K": -59}, "third": {"600 K": 80, "900 K": 23}}, "undoped_conductivity_over_relaxation_time_1e18_per_ohm_m_s": {"600 K": 0.011, "900 K": 0.18}, "undoped_conductivity_over_relaxation_time_by_axis_1e18_per_ohm_m_s": {"best conducting": {"600 K": 0.024, "900 K": 0.38}, "second": {"600 K": 0.0057, "900 K": 0.084}, "third": {"600 K": 0.0046, "900 K": 0.066}}, "undoped_carriers_of_each_sign_per_cm3": {"600 K": 8.4e+16, "900 K": 1.5e+18}, "fermi_level_above_the_conduction_band_bottom_eV": {"300 K": [-0.1, -0.04, 0.03, 0.17], "600 K": [-0.27, -0.15, -0.02, 0.15], "900 K": [-0.4, -0.28, -0.1, 0.13]}, "conductivity_mass_in_electron_masses": {"300 K": [0.66, 0.67, 0.69, 1.0], "600 K": [0.81, 0.81, 0.84, 1.1], "900 K": [0.98, 0.98, 1.0, 1.2]}, "seebeck_mass_in_electron_masses": {"300 K": [1.7, 1.7, 1.7, 1.6], "600 K": [1.7, 1.7, 1.7, 1.7], "900 K": [1.7, 1.7, 1.7, 1.7]}, "highest_power_factor_over_relaxation_time_1e10_W_per_m_K2_s": {"300 K": 14, "600 K": 29, "900 K": 41}, "doping_at_that_power_factor_per_cm3": {"300 K": 2e+20, "600 K": 3e+20, "900 K": 6e+20}, "seebeck_coefficient_at_that_power_factor_microvolt_per_K": {"300 K": -144, "600 K": -165, "900 K": -171}, "gap_of_these_bands_eV": 0.67}, "ground_state": {"method": "r²SCAN+rVV10", "program": "dft", "energy_above_hull_meV_per_atom": 9, "magnetic_order": "none"}, "notes_on_the_results": {"notes": ["The undoped crystal's own electrons and holes change the coefficient by 10 μV/K or more up to 10¹⁸ per cm³ at 600 K and up to 10¹⁹ at 900 K, and the second set's often at heavier doping and lower temperature too. Those values, of which some even have their sign reversed, hang on the gap, and on giving electrons and holes the same relaxation time. r²SCAN usually makes a gap too narrow. HSE06 gives these bands a gap of 0.97 eV.", "The bands have a gap of 0.67 eV, against a gap of 0.70 eV without spin–orbit coupling.", "Within 0.3 eV of their bottom, the conduction bands have minima at a point near k = (0.3, 0.5, −0.19) (2 valleys, shared by 2 bands) and at Γ (one valley, 0.23 eV higher). Here k is in the reciprocal axes of the conventional cell. Valleys with a barrier of under 15 meV between them count as one. Where two bands cross, the interpolation can make the crossing look like a valley.", "The sums count the calculated bands' states within 1.2 eV of the band edges, with BoltzTraP2's limit on the Fermi function's argument (fd._FD_XMAX) set to 60. For the second set, our script finds the mean squared velocity at each energy in bins of 0.005 meV, on up to eight randomly shifted k-meshes.", "BoltzTraP2 interpolated the bands from 2,096 k-points that symmetry leaves distinct, and misses further points near the edges by about 1 meV. The crystal's lattice planes lie up to 8.9 Å apart, so each k-point near a band edge was put on a line of 16 across the zone, at right angles to those planes. As a check, the sums were repeated with lines of half as many, and with a Fourier series that is smoother from one line to the next, each time with other random shifts. That changes the given tables of Seebeck coefficients and conductivities by 5% or less, with a coefficient's size taken as at least 86 μV/K and at most 500.", "The undoped values hang on the gap, and the coefficient above all on the assumption that electrons and holes have the same relaxation time. At 600 K they hold only for a perfect crystal, since a real one's defects can outnumber so few carriers. At 300 K so few carriers cross the gap that they aren't given."]}, "run_times": {"this_property": ["r²SCAN single point, 2 runs (10 atoms): 16 s (36 k-points) and 20 s (140 k-points) on 4 vCPUs (AMD EPYC).", "r²SCAN single point with band energies (10 atoms, 72 k-points, bands at 134 k-points): 14 s on 16 vCPUs (AMD EPYC).", "r²SCAN single point with band energies, 2 runs (10 atoms, 72 k-points): 12 s (bands at 16 k-points) and 14 s (bands at 15 k-points) on 4 vCPUs (AMD EPYC).", "r²SCAN+SOC single point with band energies, 4 runs (10 atoms, 72 k-points): from 10 s (bands at 19 k-points) to 72 s (bands at 159 k-points) on 16 vCPUs, summing to 2.8 min.", "r²SCAN+SOC single point with band energies, 8 runs (10 atoms, 72 k-points): from 76 s (bands at 223 k-points) to 22 min (bands at 222 k-points) on 16 vCPUs (Intel Xeon), summing to 40 min.", "BoltzTraP2, band interpolation and Boltzmann transport (10 atoms, 8 bands, 2,096 irreducible k-points): 94 s on 16 vCPUs (AMD EPYC).", "BoltzTraP2, band interpolation and Boltzmann transport, 2 runs (10 atoms, 8 bands): 65 s (2,096 irreducible k-points) and 67 s (1,116 irreducible k-points) on 4 vCPUs (AMD EPYC).", "BoltzTraP2, band interpolation and search for valleys (10 atoms, 8 bands, 324 irreducible k-points): 12 s on 4 vCPUs (Intel Xeon).", "Together these used 12 vCPU-hours."]}}